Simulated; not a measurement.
{"formula": "Al2SbAs", "space_group": "P-4m2", "property": "core-level binding energy in X-ray photoemission", "of": {"line": "Sb 3d5/2"}, "method": {"name": "HSE06 without the valence electrons' spin–orbit coupling, with a core electron taken out of one atom in a supercell of 32 atoms, and the valence electrons relaxed (ΔSCF)", "program": "dft", "known_error": "In our tests without moments, this calculation in HSE06 put 15 measured lines of elements past Ti too low by 0.4 to 2.8 eV, so only differences between one element's crystals should be set against measurements."}, "notes": ["The hole leaves the supercell charged. The DFT code adds 0.24 eV for its periodic images, with the electrons' permittivity of 9.3 to 9.5 that it gives in r²SCAN.", "Counted from the valence band's top, an energy tells as much of that top as of the atom's charge, and a spectrum that is counted from the Fermi level would lie higher.", "If the valence band's top is mainly of the p states of Sb, spin–orbit coupling would raise it, and the energy with it, by tenths of an eV.", "The energies are the calculation's own, with no measured line to set their scale. In the supercell, the DFT code's search for a lower state of the electrons was off. Satellites, vibrations and surfaces are left out.", "The remaining notes are on the crystal's structure and ground state.", "Without spin–orbit coupling, a narrow gap in r²SCAN+rVV10 of a compound of Sb, Te, Hg or Tl can be too wide as well as too narrow.", "With spin–orbit coupling a gap in r²SCAN+rVV10 is usually too narrow, so it needn't be nearer the real one than the gap without."], "structure": {"cell": {"a": 4.177, "c": 5.92}, "sites": [["Al", "2g", 0, 0.5, 0.2692], ["Sb", "1a", 0, 0, 0], ["As", "1c", 0.5, 0.5, 0.5]], "relaxed_in": "r²SCAN+rVV10", "starting_structure": "an ordered model of a disordered alloy, made by putting other elements into a structure from the Materials Project or the Crystallography Open Database and relaxing it with the learned potential PET-OMat"}, "values": {"binding_energy_from_the_valence_band_top_eV": 524.39, "counted_from": "the valence band's top"}, "ground_state": {"method": "r²SCAN+rVV10", "program": "dft", "energy_above_hull_meV_per_atom": 37, "magnetic_order": "none"}, "notes_on_the_results": {"notes": ["The same calculation in plain r²SCAN gives 527.16 eV. Part of that difference is the core's own, and alike in all of the element's crystals."]}, "run_times": {"this_property": ["HSE06 single point (4 atoms, 64 k-points): 8 s on 16 vCPUs (AMD EPYC).", "r²SCAN DFPT permittivity and Born charges with their ground state (4 atoms, 294 k-points, 2,025-point k-mesh for the density and further k-points of its own for the field's response): 77 s on 4 vCPUs (AMD EPYC).", "pydefect, image-charge correction: 3 s on 4 vCPUs (AMD EPYC).", "HSE06 ΔSCF core-level binding energy from a ground state and a spin-polarised core-hole run (32 atoms, 2×2×2 k-mesh): 7.7 min on 16 vCPUs (AMD EPYC).", "r²SCAN+rVV10 single point (4 atoms, 64 k-points): 5 s on 4 vCPUs (AMD EPYC).", "r²SCAN single point (4 atoms, 64 k-points): 5 s on 4 vCPUs (AMD EPYC).", "r²SCAN ΔSCF core-level binding energy from a ground state and a spin-polarised core-hole run (32 atoms, 2×2×2 k-mesh): 19 s on 16 vCPUs (AMD EPYC).", "Together these used 2.3 vCPU-hours."]}}